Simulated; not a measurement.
{"series": "The Lu–Tl system: Hall coefficients", "what_changes": "the structure, and the share of Tl where the formulas differ", "about": "These values are gathered from the members' own records, and the series may have further members that aren't given here. A pair of members is compared in the methods that have both. The methods disagree on it if two put it in opposite orders, each by more than any stated margin, and it's otherwise too close to tell if one is within that margin. Signs are counted likewise. A percentage is null where the mean size is within the margin. Agreement between methods doesn't show that they're right.", "quantities": [{"quantity": "the mean weak-field Hall coefficient at 295 K, for equal mean free paths, in 1e-10 m³/C", "methods_and_checks": ["Plane-wave PAW DFT, on perfect crystals at zero pressure, some of which may really be disordered, or stable only at another pressure or temperature. The main method is r²SCAN. Every method takes the main one's 0 K lattice. The transport is semiclassical, and the scattering isn't calculated: all states are assumed to have equal paths. The mean is a third of the Hall tensor's trace, and is negative for electrons. Our Hall coefficients missed their lab check, which was fixed beforehand for equal paths. In 15 nonmagnetic compounds at room temperature, two of them silicides and none an aluminide, the main method's differed from the measured ones by a median 59%, with one sign wrong, and 5 of 14 elements' signs were wrong too. For equal times the compounds' differed by 57%, with no sign wrong. With the phonons' own scattering they differed by 39%, with no sign wrong, in the 14 that gave a value. Most of the measurements are of films or were read off figures, and three doubtful ones were left out. Other studies of three of our worst misses, which we looked for only afterwards, differ from those used by up to tenfold and lie nearer to ours, so these figures may overstate our errors up to twofold."], "members": [{"member": "Lu5Tl3 (P6_3/mcm)", "note": "In HSE06 the program warned of a possible lower state, with a gap or unpaired spins, though true metals can get that warning too. None was searched for. The mean Hall coefficient's sign depends on the scattering: r²SCAN's for equal paths is the opposite of that for equal times, and so may be wrong. In r²SCAN its bands' parts of the mean Hall coefficient for equal paths nearly cancel, so unequal scattering could change even its sign.", "r²SCAN": 0.297, "PBEsol": 0.206, "LAK": 0.209, "HSE06": -0.585, "r²SCAN with spin–orbit coupling": -4.02}, {"member": "LuTl3 (Pm-3m)", "note": "In r²SCAN its bands' parts of the mean Hall coefficient for equal paths nearly cancel, so unequal scattering could change even its sign.", "r²SCAN": -0.171, "PBEsol": -0.102, "LAK": -0.123, "HSE06": -0.275, "r²SCAN with spin–orbit coupling": -0.108}], "agreement": {"margin": 0.05, "all methods": {"on_each_member's_sign": {"agree": 1, "disagree": 1}, "on_each_pair's_order": {"agree": 0, "disagree": 1}}, "PBEsol against r²SCAN": {"on_each_member's_sign": {"agree": 2, "disagree": 0}, "on_each_pair's_order": {"agree": 1, "disagree": 0}, "mean_difference": -0.011, "mean_absolute_difference_as_percent_of_the_mean_size": 34.2, "mean_absolute_difference_in_changes_between_members_as_percent_of_their_mean_size": 34.2}, "LAK against r²SCAN": {"on_each_member's_sign": {"agree": 2, "disagree": 0}, "on_each_pair's_order": {"agree": 1, "disagree": 0}, "mean_difference": -0.02, "mean_absolute_difference_as_percent_of_the_mean_size": 29.1, "mean_absolute_difference_in_changes_between_members_as_percent_of_their_mean_size": 29.1}, "HSE06 against r²SCAN": {"on_each_member's_sign": {"agree": 1, "disagree": 1}, "on_each_pair's_order": {"agree": 0, "disagree": 1}, "mean_difference": -0.493, "mean_absolute_difference_as_percent_of_the_mean_size": 210.7, "mean_absolute_difference_in_changes_between_members_as_percent_of_their_mean_size": 166.2}, "r²SCAN with spin–orbit coupling against r²SCAN": {"on_each_member's_sign": {"agree": 1, "disagree": 1}, "on_each_pair's_order": {"agree": 0, "disagree": 1}, "mean_difference": -2.13, "mean_absolute_difference_as_percent_of_the_mean_size": 935.9, "mean_absolute_difference_in_changes_between_members_as_percent_of_their_mean_size": 935.9}}}, {"quantity": "the mean weak-field Hall coefficient at 295 K, for equal relaxation times, in 1e-10 m³/C", "methods_and_checks": ["Plane-wave PAW DFT, on perfect crystals at zero pressure, some of which may really be disordered, or stable only at another pressure or temperature. The main method is r²SCAN. Every method takes the main one's 0 K lattice. The transport is semiclassical, and the scattering isn't calculated: all states are assumed to have equal times. The mean is a third of the Hall tensor's trace, and is negative for electrons. Our Hall coefficients missed their lab check, which was fixed beforehand for equal paths. In 15 nonmagnetic compounds at room temperature, two of them silicides and none an aluminide, the main method's differed from the measured ones by a median 59%, with one sign wrong, and 5 of 14 elements' signs were wrong too. For equal times the compounds' differed by 57%, with no sign wrong. With the phonons' own scattering they differed by 39%, with no sign wrong, in the 14 that gave a value. Most of the measurements are of films or were read off figures, and three doubtful ones were left out. Other studies of three of our worst misses, which we looked for only afterwards, differ from those used by up to tenfold and lie nearer to ours, so these figures may overstate our errors up to twofold."], "members": [{"member": "Lu5Tl3 (P6_3/mcm)", "note": "In HSE06 the program warned of a possible lower state, with a gap or unpaired spins, though true metals can get that warning too. None was searched for. The mean Hall coefficient's sign depends on the scattering: r²SCAN's for equal paths is the opposite of that for equal times, and so may be wrong. In r²SCAN its bands' parts of the mean Hall coefficient for equal paths nearly cancel, so unequal scattering could change even its sign.", "r²SCAN": -4.66, "PBEsol": -3.73, "LAK": -5.03, "HSE06": -7.26, "r²SCAN with spin–orbit coupling": -11.6}, {"member": "LuTl3 (Pm-3m)", "note": "In r²SCAN its bands' parts of the mean Hall coefficient for equal paths nearly cancel, so unequal scattering could change even its sign.", "r²SCAN": -2.41, "PBEsol": -2.47, "LAK": -2.28, "HSE06": -2.33, "r²SCAN with spin–orbit coupling": -3.4}], "agreement": {"margin": 0.05, "all methods": {"on_each_member's_sign": {"agree": 2, "disagree": 0}, "on_each_pair's_order": {"agree": 1, "disagree": 0}}, "PBEsol against r²SCAN": {"on_each_member's_sign": {"agree": 2, "disagree": 0}, "on_each_pair's_order": {"agree": 1, "disagree": 0}, "mean_difference": 0.435, "mean_absolute_difference_as_percent_of_the_mean_size": 14.0, "mean_absolute_difference_in_changes_between_members_as_percent_of_their_mean_size": 44.0}, "LAK against r²SCAN": {"on_each_member's_sign": {"agree": 2, "disagree": 0}, "on_each_pair's_order": {"agree": 1, "disagree": 0}, "mean_difference": -0.12, "mean_absolute_difference_as_percent_of_the_mean_size": 7.1, "mean_absolute_difference_in_changes_between_members_as_percent_of_their_mean_size": 22.2}, "HSE06 against r²SCAN": {"on_each_member's_sign": {"agree": 2, "disagree": 0}, "on_each_pair's_order": {"agree": 1, "disagree": 0}, "mean_difference": -1.26, "mean_absolute_difference_as_percent_of_the_mean_size": 37.9, "mean_absolute_difference_in_changes_between_members_as_percent_of_their_mean_size": 119.1}, "r²SCAN with spin–orbit coupling against r²SCAN": {"on_each_member's_sign": {"agree": 2, "disagree": 0}, "on_each_pair's_order": {"agree": 1, "disagree": 0}, "mean_difference": -3.96, "mean_absolute_difference_as_percent_of_the_mean_size": 112.2, "mean_absolute_difference_in_changes_between_members_as_percent_of_their_mean_size": 264.4}}}, {"quantity": "the transverse magnetoresistance at 295 K, in 10 T and for a path of 10 nm, in %", "methods_and_checks": ["Plane-wave PAW DFT, on perfect crystals at zero pressure, some of which may really be disordered, or stable only at another pressure or temperature. The main method is r²SCAN. Every method takes the main one's 0 K lattice. The transport is semiclassical, and the scattering isn't calculated: all states are assumed to have equal paths. It's a mean over three axes at right angles, and has no lab check."], "members": [{"member": "Lu5Tl3 (P6_3/mcm)", "note": "In HSE06 the program warned of a possible lower state, with a gap or unpaired spins, though true metals can get that warning too. None was searched for.", "r²SCAN": 4.6, "PBEsol": 4.7, "LAK": 4.9, "HSE06": 4.7, "r²SCAN with spin–orbit coupling": 3.4}, {"member": "LuTl3 (Pm-3m)", "r²SCAN": 3.1, "PBEsol": 3.1, "LAK": 3.2, "HSE06": 3.1, "r²SCAN with spin–orbit coupling": 2.3}], "agreement": {"margin": 0.01, "all methods": {"on_each_member's_sign": {"agree": 2, "disagree": 0}, "on_each_pair's_order": {"agree": 1, "disagree": 0}}, "PBEsol against r²SCAN": {"on_each_member's_sign": {"agree": 2, "disagree": 0}, "on_each_pair's_order": {"agree": 1, "disagree": 0}, "mean_difference": 0.05, "mean_absolute_difference_as_percent_of_the_mean_size": 1.3, "mean_absolute_difference_in_changes_between_members_as_percent_of_their_mean_size": 6.7}, "LAK against r²SCAN": {"on_each_member's_sign": {"agree": 2, "disagree": 0}, "on_each_pair's_order": {"agree": 1, "disagree": 0}, "mean_difference": 0.2, "mean_absolute_difference_as_percent_of_the_mean_size": 5.2, "mean_absolute_difference_in_changes_between_members_as_percent_of_their_mean_size": 13.3}, "HSE06 against r²SCAN": {"on_each_member's_sign": {"agree": 2, "disagree": 0}, "on_each_pair's_order": {"agree": 1, "disagree": 0}, "mean_difference": 0.05, "mean_absolute_difference_as_percent_of_the_mean_size": 1.3, "mean_absolute_difference_in_changes_between_members_as_percent_of_their_mean_size": 6.7}, "r²SCAN with spin–orbit coupling against r²SCAN": {"on_each_member's_sign": {"agree": 2, "disagree": 0}, "on_each_pair's_order": {"agree": 1, "disagree": 0}, "mean_difference": -1.0, "mean_absolute_difference_as_percent_of_the_mean_size": 26.0, "mean_absolute_difference_in_changes_between_members_as_percent_of_their_mean_size": 26.7}}}]}